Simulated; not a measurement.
{"formula": "Ca3NbO6", "space_group": "P2_1/c", "property": "surface energy and work function", "of": {"face": "(0 1 0)", "termination": "O, with O at 0.55 Å beneath it as cut"}, "method": {"name": "r²SCAN on a slab", "program": "dft"}, "notes": ["The cut isn't flat, but goes round some atoms.", "The slab is bare and stoichiometric. A learned potential (PET-OMat) chose its cut and starting positions, from which r²SCAN relaxed it, with its middle held.", "The remaining notes are on the crystal's structure and ground state.", "r²SCAN can give a metal moments that are too large, or that the real one lacks, and can choose the wrong order."], "caution": "Some of these results are doubtful; see the notes after them.", "values": {"surface_energy_J_per_m2": null, "work_function_eV": null}, "structure": {"cell": {"a": 5.61, "b": 5.891, "c": 9.712, "beta": 124.28}, "sites": [["Ca", "2a", 0, 0, 0], ["Ca", "4e", 0.2161, 0.0605, 0.7385], ["Nb", "2d", 0.5, 0, 0.5], ["O", "4e", 0.1607, 0.1816, 0.4445], ["O", "4e", 0.2451, 0.7241, 0.4197], ["O", "4e", 0.4016, 0.0616, 0.2724]], "relaxed_in": "r²SCAN", "starting_structure": "a calculated one from the Materials Project", "slab": {"atoms": 40, "thickness_A": 11.8, "surface_cell": {"a": 5.61, "b": 8.03, "gamma": 91.0}}}, "ground_state": {"method": "r²SCAN", "program": "dft", "energy_above_hull_meV_per_atom": 104, "magnetic_order": "ferromagnetic", "kind_of_order_is_decided_in_this_method": false}, "notes_on_the_results": {"notes": ["The slab, or the cell that it's set against, may not have kept the crystal's state of spins and orbitals. So its figures are unreliable, and none is given as a value.", "The cut breaks 22.2 Ca–O (2.27 to 2.67 Å) bonds per nm², besides 4.4 Ca–O (3.13 Å) contacts, for the two new faces together.", "The remaining notes are on the crystal's structure and ground state.", "The magnetic order is undecided, since the lowest states are too close to rank with confidence.", "The crystal's carriers and moments are those of holes in its anions' p bands. A functional without exact exchange spreads such holes too far, and so can a hybrid on the same symmetric structure. A real crystal would probably trap them, on single anions or in bonds between two, and not be a magnetic metal."], "on_the_method": {"known_error": "None applies, since it gives no value."}}, "run_times": {"this_property": ["The learned potential PET-OMat, first guess at the structure, which DFT may not use (20 atoms): 10 s on 4 vCPUs (AMD EPYC).", "The learned potential PET-OMat, screening and relaxations of candidate slabs, 4 runs (at most 96 atoms): from 86 s (1 face) to 11 min (14 faces) on 16 vCPUs, summing to 19 min.", "r²SCAN relaxation in a fixed cell, 5 runs (spin-polarised, cell with vacuum): from 89 s (40 atoms, 35 k-points, 6 steps) to 20 min (80 atoms, 28 k-points, 21 steps) on 16 vCPUs (AMD EPYC), summing to 30 min.", "r²SCAN single point, 8 runs: from 22 s (20 atoms, 770 k-points) to 15 min (80 atoms, 50 k-points, spin-polarised, cell with vacuum) on 16 vCPUs (AMD EPYC), summing to 30 min.", "r²SCAN single point with band energies (40 atoms, 70 k-points, bands at 29 k-points, cell with vacuum): 3.0 min on 16 vCPUs (AMD EPYC).", "Together these used 22 vCPU-hours.", "These runs were for 4 cuts of its faces together."]}}